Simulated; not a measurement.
{"formula": "Ca2In7Sn2", "space_group": "C2/m", "property": "relaxed structure and formation energy", "method": {"name": "r²SCAN", "program": "dft", "known_error": "On alloys and other crystals with few anions or none in our tests, it missed measured formation enthalpies by 0.05 eV per atom and volumes by 1.5% on average. Its competing phases and elements may have used any of our builds. Put on one zero, their energies agreed within 0.13 meV per atom in nine of ten, but about one magnetic run in fifty ended in another state."}, "notes": ["A learned potential took the relaxation's first steps, and DFT finished it. No distortion of lower symmetry was looked for, except any that an order of spins or orbitals brings, so the crystal may be unstable against one.", "The values with spin–orbit coupling rest on a further run, with no atom moved. All the others leave it out.", "The hull is built from a list of measured and predicted phases of these elements, in the same method. Most of those were relaxed by a learned potential and then loosely by DFT, which in a few left the potential's cell as it was.", "The states at the Fermi level are averaged over about 0.1 eV.", "A label such as In1 counts that element's sites, in the structure's order.", "The formation energy is relative to fcc Ca, tetragonal In and grey Sn.", "Our list of phases has no other structure of this formula, so none was compared.", "r²SCAN puts grey tin, the reference for Sn, about 0.1 eV per atom too far below white tin, the metal (against the real difference in Mehl et al., arXiv:2010.07168). So a metal's formation energy can be about 0.1 eV too high for each Sn atom, as our fit to measured intermetallics also finds, with a wide scatter. That changes its energy above the hull only where elemental Sn is a competing phase."], "structure": {"cell": {"a": 8.927, "b": 9.975, "c": 7.127, "beta": 108.09}, "sites": [["Ca", "4i", 0.2358, 0, 0.5013], ["In", "2a", 0, 0, 0], ["In", "4i", 0.3973, 0, 0.1374], ["In", "8j", 0.1719, 0.2564, 0.1672], ["Sn", "4h", 0, 0.2582, 0.5]], "relaxed_in": "r²SCAN", "before_relaxation": {"source": "a calculated one from the Alexandria database", "space_group": "C2/m", "cell": {"a": 8.947, "b": 10.167, "c": 7.139, "beta": 108.04}, "sites": [["Ca", "4i", 0.2315, 0, 0.5009], ["In", "2a", 0, 0, 0], ["In", "4i", 0.4015, 0, 0.1469], ["In", "8j", 0.1721, 0.2587, 0.1665], ["Sn", "4h", 0, 0.2586, 0.5]]}}, "values": {"formation_energy_eV_per_atom": -0.238, "energy_above_hull_meV_per_atom": 86, "cohesive_energy_eV_per_atom": 2.74, "band_gap_eV": 0.0, "states_at_fermi_level_per_eV_per_atom": 0.42, "unenhanced_sommerfeld_coefficient_mJ_per_K2_per_mol_of_atoms": 1.0, "density_g_per_cm3": 6.17, "volume_Å3_per_atom": 27.42, "magnetic_order": "none", "formation_energy_with_spin_orbit_eV_per_atom": -0.24, "band_gap_with_spin_orbit_eV": 0.0, "states_at_fermi_level_with_spin_orbit_per_eV_per_atom": 0.43, "dimensions_of_bonding": 3, "is_polar": false, "nearest_neighbours_Å": {"In–In": 3.03, "In–Sn": 3.15, "Ca–In": 3.31}, "neighbours": {"Ca": "7 In at 3.31 to 3.54 Å, 4 Sn (2 at 3.32 and 2 at 3.38 Å) and 1 Ca at 4.20 Å", "In1": "6 In (4 at 3.03 and 2 at 3.37 Å) and 2 Ca at 3.54 Å", "In2": "8 In at 3.07 to 3.41 Å, 2 Ca at 3.34 and 3.48 Å and 2 Sn at 3.44 Å [distorted cuboctahedron]", "In3": "6 In at 3.03 to 3.41 Å, 2 Sn at 3.15 and 3.20 Å and 2 Ca at 3.31 and 3.42 Å", "Sn": "6 In (2 at 3.15, 2 at 3.20 and 2 at 3.44 Å) and 4 Ca (2 at 3.32 and 2 at 3.38 Å)"}, "lowest_mixture_of_other_formulas": [{"formula": "CaIn2", "space_group": "P6_3/mmc", "share_of_atoms": 0.545, "formation_energy_eV_per_atom": -0.594, "structure_is_from": "the Materials Project"}, {"formula": "In", "share_of_atoms": 0.273}, {"formula": "Sn", "share_of_atoms": 0.182}], "energy_above_that_mixture_meV_per_atom": 86}, "notes_on_the_results": {"notes": ["No moments survive from a start with parallel spins."]}, "run_times": {"relaxation_and_ground_state": ["The learned potential PET-MAD, first guess at the structure, which DFT may not use (11 atoms): 13 s on 4 vCPUs (Intel Xeon).", "r²SCAN single point, 2 runs (11 atoms): 17 s (120 k-points, light settings) and 21 s (36 k-points, spin-polarised) on 4 vCPUs (AMD EPYC).", "r²SCAN single point, 2 runs (11 atoms): 8 s (120 k-points, spin-polarised, light settings) and 21 s (288 k-points) on 16 vCPUs (AMD EPYC).", "r²SCAN relaxation, 2 runs (11 atoms, 5 steps): 17 s (144 k-points) and 21 s (288 k-points) on 16 vCPUs (AMD EPYC).", "r²SCAN single point with band energies (11 atoms, 144 k-points, bands at 222 k-points): 16 s on 16 vCPUs (AMD EPYC).", "r²SCAN single point with density of states (11 atoms, 75 k-points, 600-point k-mesh for the density of states): 13 s on 16 vCPUs (AMD EPYC).", "r²SCAN+SOC single point with density of states (11 atoms, 75 k-points, 600-point k-mesh for the density of states): 53 s on 16 vCPUs (AMD EPYC).", "Together these used 43 vCPU-minutes."]}}